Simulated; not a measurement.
{"property": "the formation energy of a kink in a step, from a kinked vicinal face", "crystal": "fcc Ir", "terrace": "(110)", "step": "the step along [1-10]", "kinked_faces": "(10 11 -2)", "series": ["Kinks in the step along [1-10] on Ir(110), by the kinks' spacing", "Kinks every 4 periods in the step along [1-10] between the (110) terraces of fcc crystals, by the crystal"], "method": "Plane-wave PAW DFT in VASP 6.6.1, in r²SCAN+rVV10, PBEsol, RPBE and LDA, with the dataset Ir (made for PBE), a cutoff of 400 eV and 0.3 eV of first-order Methfessel–Paxton smearing, from which the energies are extrapolated to none. In rVV10, b is 11.95. PBEsol relaxed the atoms, keeping their symmetry, until no force passed 0.008 eV/Å, with rough real-space projectors and at least 8 k-points in the whole zone. Each method's energy is a single point on that structure, stretched to the method's own bulk lattice, on at least 36 k-points in PBEsol and as dense a mesh in the others. Each slab's energy includes a small correction for the truncation of its Ewald sum. The runs have no spin. There is no spin–orbit, zero-point or thermal term. No reconstruction was tried, though some real faces and edges have one.", "definitions": "At a kink a step moves sideways by one row of atoms. Its energy is that of a vicinal face with regularly kinked steps, less that of its terraces, from flat slabs, and less that of the same length of straight step, from a vicinal face with nearly the same terraces' width and thickness. It includes the kinks' interaction at this spacing. The distance between thermal kinks is an estimate for independent single kinks with no vibrational entropy: a × (1 + exp(ε/kT)/2), where a is the spacing of the edge's atoms and ε is the kink's energy. Each slab was cut from the bulk crystal with a centre of inversion, so that its two faces are alike, and no atom is held. Lengths are in Å, and atoms are listed from the outermost in. Neighbours are those within 3.25 Å as cut. An atom's move and the mean change in its distances to them are from the slab as cut. Its d centre is the mean energy of its filled d states, relative to the Fermi level.", "kink_energy_meV": {"r²SCAN+rVV10": 358, "PBEsol": 367, "RPBE": 311, "LDA": 374}, "changes_in_PBEsol's_kink_energy_in_numerical_checks": {"slabs about 9.5 Å thick in place of 12.5": "+87 meV (24%)", "a k-mesh about 1.25 times as coarse each way": "+3 meV (1%)"}, "trial_with_spin": "In r²SCAN+rVV10, on the relaxation's k-mesh and begun with 1 μB on each transition-metal atom, the thinner kinked slab kept no moment over 0.05 μB.", "mean_distance_between_thermal_kinks_nm": {"25 °C": {"r²SCAN+rVV10": 150000.0, "PBEsol": 220000.0, "RPBE": 24000.0, "LDA": 290000.0}, "200 °C": {"r²SCAN+rVV10": 870.0, "PBEsol": 1100.0, "RPBE": 280.0, "LDA": 1300.0}, "400 °C": {"PBEsol": 76.0, "RPBE": 29.0, "LDA": 86.0}}, "in_PBEsol": {"kinked_slabs": [{"kinks'_spacing_ang": 10.8, "terraces'_mean_width_ang": 10.1, "missing_neighbours_per_kink_beyond_the_straight_step's": 1.0, "fall_in_the_kink's_energy_by_relaxation_meV": 96, "face": "(10 11 -2)", "atoms": {"Ir": 97}, "thickness_in_the_terrace's_layers": 9.2, "cell_ang": [[11.506, 0.0, 0.0], [1.918, 9.588, 0.0], [0.0, 0.0, 24.3]], "upper_face's_atoms_that_lack_neighbours": ["Ir at 7.75 4.63 18.10; 6 neighbours; moved by +0.08 +0.03 -0.19; bonds -3.6%; d centre -2.79 eV", "Ir at 10.24 3.76 17.99; 7 neighbours; moved by +0.01 +0.05 -0.17; bonds -2.8%; d centre -3.00 eV", "Ir at 1.28 2.86 17.87; 7 neighbours; moved by +0.00 +0.04 -0.16; bonds -2.3%; d centre -2.93 eV", "Ir at 3.87 1.95 17.75; 7 neighbours; moved by +0.03 +0.04 -0.16; bonds -2.4%; d centre -2.94 eV", "Ir at 6.39 1.05 17.64; 7 neighbours; moved by +0.00 +0.02 -0.13; bonds -2.3%; d centre -2.92 eV", "Ir at 8.96 0.14 17.52; 7 neighbours; moved by +0.01 +0.01 -0.13; bonds -2.3%; d centre -2.94 eV", "Ir at 1.93 8.83 17.39; 7 neighbours; moved by +0.01 +0.01 -0.13; bonds -2.4%; d centre -2.94 eV", "Ir at 4.47 7.94 17.26; 7 neighbours; moved by +0.00 +0.01 -0.13; bonds -2.4%; d centre -2.95 eV", "Ir at 7.02 6.98 17.18; 8 neighbours; moved by -0.01 -0.05 -0.08; bonds -1.5%; d centre -3.08 eV", "Ir at 9.59 6.12 17.07; 9 neighbours; moved by +0.00 -0.01 -0.07; bonds -1.6%; d centre -3.35 eV", "Ir at 12.15 5.21 16.95; 9 neighbours; moved by +0.01 -0.03 -0.06; bonds -1.5%; d centre -3.35 eV", "Ir at 3.19 4.31 16.83; 9 neighbours; moved by -0.01 -0.03 -0.06; bonds -1.5%; d centre -3.34 eV", "Ir at 5.76 3.46 16.78; 10 neighbours; moved by +0.01 +0.01 +0.02; bonds -0.5%; d centre -3.43 eV", "Ir at 8.32 2.52 16.66; 11 neighbours; moved by +0.01 -0.03 +0.03; bonds -0.5%; d centre -3.71 eV", "Ir at 10.87 1.64 16.53; 11 neighbours; moved by +0.01 -0.02 +0.03; bonds -0.5%; d centre -3.73 eV", "Ir at 1.93 0.76 16.40; 11 neighbours; moved by +0.01 -0.01 +0.03; bonds -0.4%; d centre -3.71 eV", "Ir at 6.41 9.43 16.30; 11 neighbours; moved by +0.01 -0.03 +0.06; bonds -0.2%; d centre -3.67 eV", "Ir at 8.95 8.54 16.17; 11 neighbours; moved by +0.00 -0.03 +0.05; bonds -0.1%; d centre -3.66 eV", "Ir at 11.51 7.64 16.05; 11 neighbours; moved by +0.00 -0.03 +0.06; bonds -0.2%; d centre -3.67 eV", "Ir at 2.55 6.75 15.91; 11 neighbours; moved by +0.00 -0.02 +0.05; bonds -0.3%; d centre -3.69 eV", "Ir at 5.09 5.87 15.78; 11 neighbours; moved by -0.03 -0.01 +0.05; bonds -0.3%; d centre -3.68 eV"]}], "straight_slab": {"terraces'_width_ang": 9.6, "face": "(5 5 -1)", "atoms": {"Ir": 23}, "thickness_in_the_terrace's_layers": 9.2, "cell_ang": [[2.712, 0.0, 0.0], [1.356, 9.684, 0.0], [0.0, 0.0, 23.8]], "upper_face's_atoms_that_lack_neighbours": ["Ir at 2.71 3.08 17.65; 7 neighbours; moved by +0.00 +0.05 -0.16; bonds -2.4%; d centre -2.93 eV", "Ir at 1.36 8.94 17.14; 7 neighbours; moved by +0.00 +0.01 -0.13; bonds -2.3%; d centre -2.93 eV", "Ir at 1.36 5.09 16.68; 9 neighbours; moved by +0.00 -0.03 -0.06; bonds -1.5%; d centre -3.34 eV", "Ir at 1.36 1.32 16.24; 11 neighbours; moved by +0.00 -0.01 +0.04; bonds -0.4%; d centre -3.72 eV", "Ir at 2.71 7.19 15.72; 11 neighbours; moved by +0.00 -0.02 +0.06; bonds -0.1%; d centre -3.65 eV"]}}, "bulk_lattices_ang": {"r²SCAN+rVV10": {"a": 3.848}, "PBEsol": {"a": 3.835}, "RPBE": {"a": 3.888}, "LDA": {"a": 3.826}}, "doubts": ["Some of these results are doubtful; see the notes after them."], "notes_on_the_results": {"doubts": ["A numerical check moves PBEsol's 367 meV by 87 meV, so the values may be off by about as much."]}, "run_times": ["r²SCAN+rVV10 fit of a bulk lattice, in VASP (1 atoms): 113 s on 16 vCPUs (AMD EPYC).", "PBEsol fit of a bulk lattice, in VASP (1 atoms): 34 s on 16 vCPUs (AMD EPYC).", "RPBE fit of a bulk lattice, in VASP (1 atoms): 33 s on 16 vCPUs (AMD EPYC).", "LDA fit of a bulk lattice, in VASP (1 atoms): 56 s on 16 vCPUs (AMD EPYC).", "PBEsol relaxation of a slab, in VASP, 16 runs (6 to 23 atoms): 159 to 2,095 s each on 16 vCPUs (AMD EPYC, Intel Xeon).", "r²SCAN+rVV10 single point of a slab, in VASP, 15 runs (6 to 23 atoms): 471 to 5,634 s each on 16 vCPUs (AMD EPYC, Intel Xeon).", "PBEsol relaxation of a slab, in VASP, 2 runs (74 to 97 atoms): 1,482 to 1,491 s each on 32 vCPUs (AMD EPYC).", "r²SCAN+rVV10 single point of a slab, in VASP, 2 runs (74 to 97 atoms): 1,553 to 15,514 s each on 32 vCPUs (AMD EPYC).", "PBEsol single point of a slab, in VASP, 17 runs (6 to 23 atoms): 193 to 2,957 s each on 16 vCPUs (AMD EPYC, Intel Xeon).", "PBEsol single point of a slab, in VASP, 3 runs (74 to 97 atoms): 4,313 to 10,641 s each on 32 vCPUs (AMD EPYC).", "RPBE single point of a slab, in VASP, 15 runs (6 to 23 atoms): 195 to 2,224 s each on 16 vCPUs (AMD EPYC, Intel Xeon).", "RPBE single point of a slab, in VASP (97 atoms): 7,521 s on 32 vCPUs (AMD EPYC).", "LDA single point of a slab, in VASP, 15 runs (6 to 23 atoms): 206 to 3,150 s each on 16 vCPUs (AMD EPYC, Intel Xeon).", "LDA single point of a slab, in VASP (97 atoms): 7,277 s on 32 vCPUs (AMD EPYC)."]}